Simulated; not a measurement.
{"formula": "Y5Rh4In", "space_group": "P4/mmm", "property": "relaxed structure and formation energy", "method": {"name": "r²SCAN", "program": "dft", "known_error": "On alloys and other crystals with few anions or none in our tests, it missed measured formation enthalpies by 0.05 eV per atom and volumes by 1.5% on average. Its competing phases and elements may have used any of our builds. Put on one zero, their energies agreed within 0.13 meV per atom in nine of ten, but about one magnetic run in fifty ended in another state."}, "notes": ["A learned potential took the relaxation's first steps, and DFT finished it. No distortion of lower symmetry was looked for, except any that an order of spins or orbitals brings, so the crystal may be unstable against one.", "The hull is built from a list of measured and predicted phases of these elements, in the same method. Most of those were relaxed by a learned potential and then loosely by DFT, which in a few left the potential's cell as it was.", "In our tests the cohesive energies of 22 transition metals missed by 0.4 eV per atom on average, and a compound carries its elements' errors in proportion.", "The states at the Fermi level are averaged over about 0.1 eV.", "A label such as Y1 counts that element's sites, in the structure's order.", "The formation energy is relative to hcp Y (ferromagnetic in r²SCAN, unlike the real metal; the moments lower that metal by about 40 meV per Y atom), fcc Rh and tetragonal In.", "Our list of phases has no other structure of this formula, so none was compared."], "values": {"formation_energy_eV_per_atom": -0.82, "energy_above_hull_meV_per_atom": 18, "cohesive_energy_eV_per_atom": 5.3, "band_gap_eV": 0.0, "states_at_fermi_level_per_eV_per_atom": 0.44, "unenhanced_sommerfeld_coefficient_mJ_per_K2_per_mol_of_atoms": 1.03, "density_g_per_cm3": 7.57, "volume_Å3_per_atom": 21.29, "magnetic_order": "none", "dimensions_of_bonding": 3, "is_polar": false, "nearest_neighbours_Å": {"Y–Rh": 2.94, "Y–In": 3.33}, "neighbours": {"Y1": "8 Rh at 2.96 Å and 6 Y (4 at 3.40 and 2 at 3.46 Å)", "Y2": "8 Rh (4 at 2.96 and 4 at 2.98 Å) and 6 Y (4 at 3.40, 1 at 3.44 and 1 at 3.46 Å)", "Y3": "4 Rh at 2.94 Å, 4 In at 3.33 Å and 5 Y (4 at 3.40 and 1 at 3.44 Å)", "Rh1": "8 Y at 2.96 Å and 6 Rh (4 at 3.40, 1 at 3.46 and 1 at 3.48 Å)", "Rh2": "8 Y (4 at 2.94 and 4 at 2.98 Å) and 5 Rh (4 at 3.40 and 1 at 3.48 Å)", "In": "8 Y at 3.33 Å and 4 In at 3.40 Å [cuboctahedron]"}, "shortest_distances_of_other_pairs_Å": {"Rh–In": 3.99}, "lowest_mixture_of_other_formulas": [{"formula": "YRh", "space_group": "Pm-3m", "share_of_atoms": 0.665, "formation_energy_eV_per_atom": -0.874, "structure_is_from": "the Materials Project"}, {"formula": "Y11Rh4In9", "space_group": "Cmmm", "share_of_atoms": 0.237, "formation_energy_eV_per_atom": -0.78, "structure_is_from": "Alexandria"}, {"formula": "Y21Rh10In4", "space_group": "I4/mcm", "share_of_atoms": 0.099, "formation_energy_eV_per_atom": -0.734, "structure_is_by_analogy": true}], "energy_above_that_mixture_meV_per_atom": 18}, "structure": {"cell": {"a": 3.402, "c": 18.396}, "sites": [["Y", "1a", 0, 0, 0], ["Y", "2g", 0, 0, 0.1878], ["Y", "2g", 0, 0, 0.3749], ["Rh", "2h", 0.5, 0.5, 0.0939], ["Rh", "2h", 0.5, 0.5, 0.2831], ["In", "1d", 0.5, 0.5, 0.5]], "relaxed_in": "r²SCAN", "before_relaxation": {"source": "a calculated one from the Alexandria database", "space_group": "P4/mmm", "cell": {"a": 3.493, "c": 17.704}, "sites": [["Y", "1a", 0, 0, 0], ["Y", "2g", 0, 0, 0.1905], ["Y", "2g", 0, 0, 0.3794], ["Rh", "2h", 0.5, 0.5, 0.0952], ["Rh", "2h", 0.5, 0.5, 0.2874], ["In", "1d", 0.5, 0.5, 0.5]]}}, "notes_on_the_results": {"notes": ["The relaxed crystal is itself among the listed phases, one from Alexandria.", "No lower state came from starting with parallel or opposed spins. The first, coarse run had moments, which died in the relaxation."]}, "run_times": {"relaxation_and_ground_state": ["The learned potential PET-MAD, first guess at the structure, which DFT may not use (10 atoms): 14 s on 4 vCPUs (AMD EPYC).", "r²SCAN single point, 10 runs: from 10 s (10 atoms, 144 k-points, light settings) to 43 s (20 atoms, 72 k-points, spin-polarised, light settings) on 4 vCPUs (AMD EPYC), summing to 3.8 min.", "r²SCAN single point, 2 runs (20 atoms, spin-polarised, light settings): 11 s (81 k-points) and 18 s (72 k-points) on 16 vCPUs (AMD EPYC).", "r²SCAN relaxation, 3 runs (10 atoms): from 16 s (484 k-points, 5 steps) to 25 s (196 k-points, spin-polarised, 7 steps) on 16 vCPUs (AMD EPYC), summing to 63 s.", "r²SCAN single point with band energies (10 atoms, 256 k-points, bands at 130 k-points): 10 s on 16 vCPUs (AMD EPYC).", "Together these used 43 vCPU-minutes."]}}